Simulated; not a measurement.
{"formula": "CaGaSb", "space_group": "Cmcm", "property": "Bader charges", "method": {"name": "r²SCAN+rVV10, with Bader's analysis of the density", "program": "our DFT code", "known_error": "In our tests on over 100 crystals, our DFT code's and VASP's mean charges of an element differed by 0.01 e in the median, and by about 0.3 e at most, in perchlorates, where our DFT code's match a calculation with all the electrons."}, "notes": ["A Bader charge is not an oxidation state: in a salt it's usually smaller, and in an alloy it also counts how the atoms share the space.", "Our own script averages the atoms' charges, and gives any maximum of the density on a bond between two like atoms of a non-metal or metalloid to those atoms.", "Electrons between the atoms, as in an electride, count as an atom's unless the density has a maximum there.", "The values leave out spin–orbit coupling."], "values": {"mean_charges_e": {"Ca": 1.4, "Ga": -0.02, "Sb": -1.38}, "mean_basin_volumes_Å3": {"Ca": 14.8, "Ga": 22.4, "Sb": 44.2}}, "structure": {"cell": {"a": 4.217, "b": 16.481, "c": 4.688}, "sites": [["Ca", "4c", 0, 0.1652, 0.25], ["Ga", "4c", 0, 0.9678, 0.25], ["Sb", "4c", 0, 0.3596, 0.25]], "relaxed_in": "r²SCAN+rVV10", "starting_structure": "a calculated one from the Alexandria database"}, "ground_state": {"method": "r²SCAN+rVV10", "program": "our DFT code", "energy_above_hull_meV_per_atom": 0, "magnetic_order": "none"}, "run_times": {"this_property": ["Our DFT code, r²SCAN+rVV10 single point with Bader charges (6 atoms, 540 k-points): 25 s on 4 vCPUs (AMD EPYC)."]}}